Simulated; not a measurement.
{"material": "amorphous SiO₂/largely crystalline HfO₂ with an oxide layer of Ra, at 3.6×10¹⁴ cations/cm²", "family": "thinner and thicker dipole layers between amorphous silica and largely crystalline hafnia", "design": {"dopant": "Ra", "codopant": null, "share": 50, "cations": 4}, "added_cations_1e14_per_cm2": {"Ra": 3.63}, "method": "Learned potentials made this structure. NEP89 quenched the two films, and PET-MAD relaxed them, and then, with every mass set to 25 u, melted the middle of the stack at 5000 K, held it at 3200 K for 4.5 ps, cooled it to 1400 K in 9 ps and then to 100 K, and relaxed it. r²SCAN at 500 eV (PAW, Γ point, dipole correction) then relaxed it for up to 12 steps, towards 0.12 eV/Å. Atoms tagged 0 stayed where the potentials put them, and those tagged 2 moved as one body. The undoped stacks' and crystalline oxides' values were calculated beforehand in the DFT code, with the same PAW files. A threshold shift is the vacuum step of a blank, which is the same stack with a layer of HfO₂, less this stack's. The blank's layer has as many cations as this one. What HSE06 adds to the blank is taken from a blank with eight. No cell was tested for whether bonds still join the silica to the hafnia.", "check_against_measurements": "At this dose the method failed its check. With La, Al and Y, mean shifts from the blank were 0.165 V off, where predicting no shift gives 0.166, though the three came out in the measured order. From the stack with no layer, which wasn't the check's zero, they were 0.05 V off. The measured values were interpolated or scaled from other doses, and the other elements and quantities are unchecked at this one. No measured shift was compared for Ra.", "limits": "There is no silicon channel, gate metal or fixed charge, and the layer was put at the interface by hand. The potentials have no explicit long-range electrostatics. PET-MAD's energies favour large dipoles more than r²SCAN's do, so it probably exaggerates differences between layers. The slab's free faces can set its gap. The melt's height is fixed by an assumed volume for each oxide, which the added thickness mostly repeats.", "note": "This is one small glass. Its step scatters from glass to glass by 0.6 to 1.2 V, depending on the layer, so only the mean of many is a prediction. A state's shares are as the DFT code divides it among the atoms, and another division would give other shares.", "zero_of_the_shifts": "The blank only adds HfO₂ to HfO₂, which should shift nothing, yet its vacuum step lies 0.21 ± 0.05 V from that of the stack with no layer, for an unknown cause. So the zero of these shifts is unsure by about that much, and those from the blank were mostly more negative than the measured ones.", "threshold_shift_of_all_cells_V": {"mean": -0.875, "standard_error": 0.082, "cells": 128, "mean_from_the_stack_with_no_layer": -0.662}, "r2SCAN": {"vacuum_step_hafnia_less_silica_eV": -0.627, "slab_gap_eV": 3.914, "highest_filled_state_shares": {"O": 0.92, "Si": 0.01, "Hf": 0.05, "Ra": 0.02}, "lowest_empty_state_shares": {"O": 0.56, "Si": 0.05, "Hf": 0.14, "Ra": 0.25}, "threshold_shift_V": -1.848, "largest_force_left_eV_per_angstrom": 0.11, "dopants": {"Ra": {"effective_coordination_number": 4.89, "oxygen_bond_angstrom": 2.75, "share_of_its_oxygens_on_Si": 0.56, "share_of_its_oxygens_on_Hf": 0.5}}, "Si_O_Si_bridges": 45, "oxygens_on_one_Si": 6, "O_O_bonds": 0}, "structure_from_the_learned_potentials": {"cell_angstrom": [10.5, 10.5, 28.0], "elements": "O O O O O O Si Si Si O O O Si O Si Si Si Si O O O O O Si O O O Si O O Si O O O Si O O O Si O O Si O O O O O Si Si O Si O O O O O Si O O Si O Si O Si Si Si O O Si O O O O Hf Hf O Hf Hf O O Hf O O O Hf O O O O O O O Hf O Hf O O O O O Hf Hf O O O Hf Hf Hf O Hf O Hf O O O Hf O Hf O O O O O Hf O O O O O Hf O O Hf O Hf O O O Hf O O Hf Hf O O Ra Ra O Ra Ra O O", "tags": "11001100000011010001100001110101101101101100000100001011100001010101011112222112122221212122212121222122211211112112121221211112221211111111221211111111", "positions_angstrom": [[0.507, 3.291, 13.771], [4.247, 0.211, 9.896], [2.245, 6.961, 5.802], [9.739, 0.756, 5.015], [2.124, 5.274, 13.001], [6.94, 10.128, 10.167], [4.377, 3.445, 6.583], [8.325, 4.834, 6.363], [2.793, 5.748, 6.73], [3.972, 4.904, 5.951], [1.731, 2.239, 8.653], [9.006, 8.667, 5.343], [5.351, 0.629, 12.748], [4.548, 9.8, 12.217], [6.05, 4.673, 8.591], [7.745, 9.833, 11.622], [5.438, 9.182, 6.419], [8.047, 7.608, 6.14], [8.058, 1.578, 6.786], [1.702, 3.415, 11.219], [3.98, 8.226, 10.135], [2.16, 9.079, 7.552], [0.265, 2.458, 6.592], [9.608, 6.411, 8.374], [4.755, 3.789, 8.143], [7.238, 4.145, 9.617], [4.249, 6.919, 13.064], [0.422, 10.203, 10.974], [3.973, 8.956, 5.744], [8.596, 4.146, 11.819], [6.451, 1.424, 6.664], [6.992, 0.452, 12.626], [4.505, 4.589, 11.933], [10.213, 9.863, 7.222], [1.7, 3.664, 12.853], [10.003, 3.367, 9.634], [1.187, 9.284, 5.145], [5.435, 6.01, 9.393], [4.606, 3.275, 12.84], [9.506, 5.06, 7.476], [9.239, 5.878, 9.875], [3.436, 5.852, 12.218], [5.422, 9.258, 8.062], [1.712, 4.614, 7.202], [3.032, 2.526, 6.469], [6.487, 8.022, 6.013], [5.645, 2.652, 5.951], [3.921, 6.727, 9.512], [9.346, 2.083, 5.926], [3.34, 6.514, 8.042], [2.411, 8.58, 6.016], [6.914, 4.845, 7.21], [7.401, 8.439, 12.276], [8.411, 7.38, 7.749], [0.305, 9.356, 9.644], [0.476, 1.274, 10.798], [0.895, 2.62, 10.042], [0.404, 7.352, 8.146], [8.251, 6.157, 5.426], [1.647, 2.975, 7.224], [6.047, 0.08, 5.86], [3.584, 9.61, 10.905], [5.942, 1.275, 8.196], [8.807, 4.284, 10.257], [10.173, 9.781, 5.601], [5.685, 10.466, 9.13], [8.738, 3.546, 5.442], [9.418, 10.024, 11.663], [0.667, 8.96, 8.166], [5.046, 2.01, 11.94], [2.998, 6.057, 10.657], [4.825, 0.746, 14.258], [3.115, 2.969, 13.494], [2.096, 4.398, 21.453], [9.093, 4.392, 21.459], [0.344, 0.256, 21.161], [0.35, 6.981, 22.554], [7.422, 7.985, 18.875], [7.879, 1.164, 18.284], [7.347, 5.507, 21.174], [9.211, 10.451, 17.248], [7.347, 0.258, 21.168], [5.599, 5.838, 22.985], [0.329, 2.978, 20.97], [3.846, 1.728, 22.554], [9.125, 9.269, 19.186], [2.094, 0.588, 22.971], [0.564, 9.378, 17.269], [5.593, 3.026, 22.938], [2.156, 9.4, 19.332], [2.104, 8.281, 22.917], [3.863, 8.23, 20.965], [0.341, 1.73, 22.553], [8.911, 0.323, 15.437], [3.854, 6.984, 22.553], [7.371, 6.634, 17.231], [9.1, 8.279, 22.931], [5.593, 6.865, 19.138], [2.1, 5.842, 22.977], [2.088, 3.028, 22.92], [5.6, 9.643, 21.449], [0.369, 7.925, 18.74], [9.096, 0.583, 22.978], [3.849, 0.258, 21.159], [5.604, 8.28, 22.929], [7.187, 2.883, 18.895], [5.877, 0.186, 17.849], [5.599, 4.392, 21.461], [3.999, 9.719, 17.417], [3.74, 2.934, 18.794], [2.142, 4.176, 19.227], [5.683, 5.525, 17.64], [5.591, 0.583, 22.976], [0.187, 1.35, 17.702], [2.19, 7.006, 18.539], [7.344, 1.73, 22.561], [5.398, 1.709, 19.053], [9.095, 9.642, 21.452], [5.545, 3.512, 14.126], [9.102, 5.836, 22.983], [3.854, 2.979, 20.972], [10.342, 6.816, 17.069], [3.851, 5.505, 21.169], [2.033, 0.242, 17.823], [7.344, 4.141, 17.321], [5.511, 4.214, 19.291], [4.352, 4.007, 16.95], [9.087, 3.026, 22.936], [7.342, 2.976, 20.976], [2.098, 9.647, 21.445], [7.26, 9.303, 17.242], [0.346, 5.504, 21.168], [3.889, 8.045, 18.746], [5.715, 9.355, 19.372], [0.491, 2.987, 18.838], [9.07, 3.885, 19.305], [6.069, 1.571, 16.387], [2.178, 1.65, 19.239], [4.563, 2.373, 15.591], [4.417, 6.935, 16.865], [0.344, 8.229, 20.968], [7.352, 6.983, 22.56], [9.054, 5.418, 17.72], [7.353, 8.228, 20.97], [0.082, 4.135, 17.235], [1.999, 5.674, 16.127], [6.837, 6.122, 11.867], [2.01, 9.778, 11.402], [8.627, 2.516, 14.261], [5.575, 8.514, 14.927], [3.164, 1.76, 16.913], [9.084, 6.695, 19.259]]}, "structure_after_r2SCAN": {"cell_angstrom": [10.5, 10.5, 28.0], "elements": "O O O O O O Si Si Si O O O Si O Si Si Si Si O O O O O Si O O O Si O O Si O O O Si O O O Si O O Si O O O O O Si Si O Si O O O O O Si O O Si O Si O Si Si Si O O Si O O O O Hf Hf O Hf Hf O O Hf O O O Hf O O O O O O O Hf O Hf O O O O O Hf Hf O O O Hf Hf Hf O Hf O Hf O O O Hf O Hf O O O O O Hf O O O O O Hf O O Hf O Hf O O O Hf O O Hf Hf O O Ra Ra O Ra Ra O O", "tags": "11001100000011010001100001110101101101101100000100001011100001010101011112222112122221212122212121222122211211112112121221211112221211111111221211111111", "positions_angstrom": [[0.53, 3.369, 13.699], [4.249, 0.199, 9.892], [2.245, 6.961, 5.802], [9.739, 0.756, 5.015], [2.333, 5.176, 13.019], [6.966, 10.135, 10.115], [4.377, 3.445, 6.583], [8.325, 4.834, 6.363], [2.793, 5.748, 6.73], [3.972, 4.904, 5.951], [1.731, 2.239, 8.653], [9.006, 8.667, 5.343], [5.422, 0.433, 12.703], [4.55, 9.661, 12.172], [6.05, 4.673, 8.591], [7.786, 9.64, 11.494], [5.438, 9.182, 6.419], [8.047, 7.608, 6.14], [8.058, 1.578, 6.786], [1.514, 3.588, 11.085], [3.902, 8.218, 10.045], [2.16, 9.079, 7.552], [0.265, 2.458, 6.592], [9.608, 6.411, 8.374], [4.755, 3.789, 8.143], [7.217, 4.097, 9.598], [4.48, 6.725, 13.061], [0.449, 10.206, 10.97], [3.973, 8.956, 5.744], [8.725, 3.889, 11.696], [6.451, 1.424, 6.664], [7.032, 0.089, 12.656], [4.637, 4.404, 11.871], [10.213, 9.863, 7.222], [1.707, 3.662, 12.732], [9.916, 3.223, 9.427], [1.187, 9.284, 5.145], [5.483, 6.023, 9.365], [4.568, 3.048, 12.748], [9.506, 5.06, 7.476], [9.266, 5.796, 9.849], [3.628, 5.703, 12.196], [5.422, 9.258, 8.062], [1.712, 4.614, 7.202], [3.032, 2.526, 6.469], [6.487, 8.022, 6.013], [5.645, 2.652, 5.951], [3.975, 6.698, 9.502], [9.346, 2.083, 5.926], [3.34, 6.514, 8.042], [2.411, 8.58, 6.016], [6.914, 4.845, 7.21], [7.536, 8.156, 11.928], [8.411, 7.38, 7.749], [0.293, 9.397, 9.621], [0.528, 1.287, 10.833], [0.824, 2.626, 9.989], [0.404, 7.352, 8.146], [8.251, 6.157, 5.426], [1.647, 2.975, 7.224], [6.047, 0.08, 5.86], [3.572, 9.568, 10.864], [5.942, 1.275, 8.196], [8.808, 4.184, 10.151], [10.173, 9.781, 5.601], [5.683, 10.465, 9.125], [8.738, 3.546, 5.442], [9.44, 10.018, 11.656], [0.667, 8.96, 8.166], [5.224, 1.824, 11.908], [3.132, 5.991, 10.675], [4.944, 0.568, 14.227], [3.027, 2.707, 13.088], [3.28, 3.96, 21.391], [10.277, 3.953, 21.397], [1.528, -0.182, 21.099], [1.533, 6.543, 22.492], [8.607, 7.566, 18.805], [8.963, 0.773, 18.033], [8.531, 5.069, 21.112], [10.386, 10.006, 17.12], [8.531, -0.18, 21.106], [6.782, 5.399, 22.923], [1.512, 2.54, 20.908], [5.029, 1.29, 22.492], [10.296, 8.846, 19.14], [3.278, 0.15, 22.909], [1.733, 8.946, 17.204], [6.776, 2.588, 22.876], [3.324, 8.963, 19.288], [3.288, 7.843, 22.855], [5.047, 7.792, 20.904], [1.524, 1.291, 22.491], [10.226, -0.058, 15.324], [5.038, 6.545, 22.491], [8.542, 6.183, 17.223], [10.283, 7.84, 22.869], [6.741, 6.462, 19.096], [3.284, 5.403, 22.915], [3.271, 2.59, 22.858], [6.783, 9.205, 21.387], [1.53, 7.478, 18.672], [10.279, 0.145, 22.917], [5.032, -0.18, 21.097], [6.788, 7.841, 22.867], [8.352, 2.471, 18.82], [7.112, -0.264, 17.672], [6.782, 3.954, 21.4], [5.096, 9.315, 17.316], [4.886, 2.528, 18.781], [3.312, 3.763, 19.194], [6.833, 5.142, 17.603], [6.774, 0.145, 22.915], [1.302, 0.881, 17.786], [3.353, 6.584, 18.487], [8.527, 1.291, 22.499], [6.561, 1.315, 18.779], [10.278, 9.204, 21.39], [5.462, 3.331, 14.082], [10.286, 5.398, 22.921], [5.037, 2.541, 20.911], [11.49, 6.389, 17.015], [5.035, 5.067, 21.107], [3.146, -0.176, 17.826], [8.468, 3.687, 17.235], [6.713, 3.796, 19.259], [5.515, 3.585, 16.976], [10.27, 2.588, 22.875], [8.525, 2.538, 20.914], [3.281, 9.209, 21.384], [8.503, 8.854, 17.156], [1.529, 5.066, 21.106], [5.038, 7.631, 18.656], [6.894, 8.97, 19.257], [1.659, 2.567, 18.788], [10.231, 3.451, 19.243], [7.009, 0.835, 15.933], [3.357, 1.216, 19.254], [5.488, 1.98, 15.628], [5.558, 6.529, 16.806], [1.527, 7.79, 20.906], [8.535, 6.545, 22.498], [10.226, 4.98, 17.656], [8.537, 7.789, 20.909], [1.277, 3.706, 17.216], [3.119, 5.208, 16.061], [7.07, 5.727, 12.287], [2.012, 9.755, 11.382], [9.144, 1.743, 13.95], [5.788, 8.382, 14.75], [4.127, 1.438, 16.916], [10.268, 6.252, 19.21]]}, "run_times": ["melt and quench of 2 cells with the learned potential PET-MAD, 64 runs (152 atoms): 1,861 to 4,522 s each on 4 vCPUs (AMD EPYC, Intel Xeon).", "r²SCAN relaxation, 128 runs (152 atoms): 225 to 1,373 s each on 16 vCPUs (AMD EPYC, Intel Xeon).", "HSE06 single point, 4 runs (152 atoms): 377 to 443 s each on 16 vCPUs (AMD EPYC)."]}